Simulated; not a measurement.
{"formula": "Ni2ZnGa4", "space_group": "R-3m", "property": "Bader charges", "method": {"name": "r²SCAN, with Bader's analysis of the density", "program": "our DFT code", "known_error": "In our tests on over 100 crystals, our DFT code's and VASP's mean charges of an element differed by 0.01 e in the median, and by about 0.3 e at most, in perchlorates, where our DFT code's match a calculation with all the electrons."}, "notes": ["Sites are numbered by element in the order of the structure's list, and are given only where an element's atoms differ by 0.05 e or more.", "A Bader charge is not an oxidation state: in a salt it's usually smaller, and in an alloy it also counts how the atoms share the space.", "Our own script averages the atoms' charges, and gives any maximum of the density on a bond between two like atoms of a non-metal or metalloid to those atoms.", "Electrons between the atoms, as in an electride, count as an atom's unless the density has a maximum there."], "structure": {"cell": {"a": 3.9, "c": 24.751}, "sites": [["Ni", "6c", 0, 0, 0.0971], ["Zn", "3a", 0, 0, 0], ["Ga", "6c", 0, 0, 0.1966], ["Ga", "6c", 0, 0, 0.3984]], "relaxed_in": "r²SCAN", "starting_structure": "a calculated one from the Alexandria database"}, "values": {"mean_charges_e": {"Ni": -0.63, "Zn": 0.15, "Ga": 0.27}, "charges_of_unlike_sites_e": {"Ga1": 0.3, "Ga2": 0.25}, "mean_basin_volumes_Å3": {"Ni": 14.2, "Zn": 16.6, "Ga": 15.9}}, "ground_state": {"method": "r²SCAN", "program": "our DFT code", "energy_above_hull_meV_per_atom": 93, "magnetic_order": "none"}, "run_times": {"this_property": ["Our DFT code, r²SCAN single point with Bader charges (7 atoms, 800 k-points): 24 s on 4 vCPUs (AMD EPYC)."]}}